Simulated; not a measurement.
{"formula": "KTl2OsBr8", "space_group": "P2/m", "property": "relaxed structure and formation energy", "method": {"name": "r²SCAN+rVV10", "program": "our DFT code"}, "notes": ["A learned potential took the relaxation's first steps, and DFT finished it. No distortion of lower symmetry was looked for, except any that an order of spins or orbitals brings, so the crystal may be unstable against one.", "The values with spin–orbit coupling rest on a further run, with no atom moved and the spins started along c. All the others leave it out. In our tests on six compounds, our DFT code and VASP differed by 0.01 eV per atom on average in the coupling's effect on the formation energy.", "The hull is built from a list of measured and predicted phases of these elements, in the same method. Most of those were relaxed by a learned potential and then loosely by DFT, which in a few left the potential's cell as it was.", "In our tests the cohesive energies of 22 transition metals missed by 0.4 eV per atom on average, and a compound carries its elements' errors in proportion.", "Without spin–orbit coupling, which lowers free atoms of Tl, Pb, Bi and Po, the cohesive energy is too high.", "A label such as Br1 counts that element's sites, in the structure's order.", "The formation energy is relative to bcc K, hcp Tl, hcp Os and solid Br₂.", "Our list of phases has no other structure of this formula, so none was compared.", "Its gap is called direct or indirect in the zone of the magnetic cell, which is twice as large as the crystal's primitive cell and folds its bands.", "Without a U, the gap in r²SCAN+rVV10 of a compound with moments on an open d shell can be several times too narrow.", "The magnetic orders were compared without spin–orbit coupling, which is strong on Os, and can change which is lowest.", "r²SCAN+rVV10 can choose the wrong magnetic order, or give one to a crystal that really has none."], "values": {"formation_energy_eV_per_atom": -0.724, "energy_above_hull_meV_per_atom": 76, "cohesive_energy_eV_per_atom": 2.9, "band_gap_eV": 0.08, "gap_is_direct": false, "least_direct_gap_eV": 0.13, "density_g_per_cm3": 5.4, "volume_Å3_per_atom": 32.73, "magnetic_order": "antiferromagnetic", "kind_of_order_is_decided_in_this_method": true, "net_moment_μB_per_formula_unit": 0.0, "formation_energy_with_spin_orbit_eV_per_atom": -0.704, "band_gap_with_spin_orbit_eV": 0.0, "dimensions_of_bonding": 3, "is_polar": false, "nearest_neighbours_Å": {"Os–Br": 2.46, "Tl–Br": 3.02, "K–Br": 3.36}, "neighbours": {"K": "8 Br (2 at 3.36, 4 at 3.37 and 2 at 3.85 Å)", "Tl": "6 Br (2 at 3.02 and 4 at 3.22 Å)", "Os": "6 Br (2 at 2.46 and 4 at 2.48 Å) [OsBr₆ octahedron]", "Br1": "2 Tl at 3.02 Å (95° apart) and 2 K at 3.36 and 3.85 Å", "Br2": "1 Os at 2.46 Å and 2 Tl at 3.22 Å", "Br3": "1 Os at 2.48 Å, 1 Tl at 3.22 Å and 1 K at 3.37 Å"}, "lowest_mixture_of_other_formulas": [{"formula": "Tl2OsBr6", "space_group": "P4/mnc", "share_of_atoms": 0.562, "formation_energy_eV_per_atom": -0.6, "structure_is_from": "OQMD"}, {"formula": "KTlBr4", "space_group": "Pnna", "share_of_atoms": 0.25, "formation_energy_eV_per_atom": -1.072, "structure_is_from": "the Materials Project"}, {"formula": "K2OsBr6", "space_group": "I4/mmm", "share_of_atoms": 0.188, "formation_energy_eV_per_atom": -1.044, "structure_is_from": "the Materials Project"}], "energy_above_that_mixture_meV_per_atom": 76}, "structure": {"cell": {"a": 6.122, "b": 9.259, "c": 7.519, "beta": 112.85}, "sites": [["K", "1a", 0, 0, 0], ["Tl", "2k", 0, 0.2408, 0.5], ["Os", "1b", 0, 0.5, 0], ["Br", "2m", 0.3213, 0, 0.7258], ["Br", "2n", 0.2356, 0.5, 0.7998], ["Br", "4o", 0.2608, 0.3105, 0.2109]], "relaxed_in": "r²SCAN+rVV10", "before_relaxation": {"source": "a calculated one from the Alexandria database", "space_group": "P2/m", "cell": {"a": 6.482, "b": 9.251, "c": 7.674, "beta": 110.76}, "sites": [["K", "1a", 0, 0, 0], ["Tl", "2k", 0, 0.2464, 0.5], ["Os", "1b", 0, 0.5, 0], ["Br", "2m", 0.288, 0, 0.7149], ["Br", "2n", 0.2364, 0.5, 0.8072], ["Br", "4o", 0.2393, 0.3103, 0.208]]}}, "notes_on_the_results": {"notes": ["Through its 6 Br, Tl shares edges with 2 Tl and 2 Os. Through its 6 Br, Os shares edges with 4 Tl. That count leaves out K.", "The crystal's strongest bonds, judged by their lengths, formed layers before its relaxation, and now form a three-dimensional network. A bond that joins them, K–Br, has shortened from 4.35 to 3.85 Å.", "With spin–orbit coupling it has no gap, as the valence and conduction bands overlap by at least 0.05 eV."], "on_the_method": {"known_error": "On compounds with a large volume per atom in our tests, it missed measured formation enthalpies by 0.06 eV per atom and volumes by 1.7% on average. Its competing phases and elements may have used any of our builds. Put on one zero, their energies agreed within 0.13 meV per atom in nine of ten, but about one magnetic run in fifty ended in another state."}}, "run_times": {"relaxation_and_ground_state": ["The learned potential PET-MAD, first guess at the structure, which DFT may not use (12 atoms): 11 s on 4 vCPUs (AMD EPYC).", "Our DFT code, r²SCAN+rVV10 single point, 3 runs (12 atoms): from 24 s (72 k-points, light settings) to 51 s (24 k-points, spin-polarised) on 4 vCPUs (Intel Xeon), summing to 1.7 min.", "Our DFT code, r²SCAN+rVV10 single point, 29 runs (spin-polarised, light settings): from 7 s (12 atoms, 90 k-points) to 36 s (24 atoms, 40 k-points) on 16 vCPUs, summing to 8.8 min.", "Our DFT code, r²SCAN+rVV10 relaxation, 10 runs (spin-polarised): from 28 s (24 atoms, 24 k-points, 2 steps) to 2.0 min (24 atoms, 60 k-points, 11 steps) on 16 vCPUs (Intel Xeon), summing to 11 min.", "Our DFT code, r²SCAN+rVV10 single point with band energies, 3 runs (24 atoms, spin-polarised): from 47 s (45 k-points, bands at 10 k-points) to 80 s (144 k-points, bands at 27 k-points) on 16 vCPUs, summing to 3.4 min.", "Our DFT code, r²SCAN+rVV10+SOC single point with band energies (24 atoms, 45 k-points, bands at 10 k-points): 87 s on 16 vCPUs (Intel Xeon).", "Together these used 6.5 vCPU-hours."]}}